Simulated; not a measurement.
{"formula": "Bi2Te3", "space_group": "C2/m", "property": "point defect", "of": {"defect": "Bi vacancy", "site": ["Bi", "4i", 0.0225, 0, 0.2891]}, "method": {"name": "HSE06 supercell at one k-point, with the atoms held where r²SCAN+rVV10 left them after a search in PBEsol, and corrected for its size", "program": "VASP 6.6.1, with our DFT code for the band gap and the permittivities, and pydefect 0.10.1 for the correction", "known_error": "This sort of defect wasn't checked systematically, but donors' levels deeper than 0.1 eV were 0.3 eV from measured ones on average, and anion vacancies' 0.5 eV."}, "notes": ["Charges from +1 to −3 were calculated, in a supercell of 50 atoms whose images lie 10.2 Å apart. There, at one mean-value k-point, away from Γ, VASP relaxed 30 defect structures with PBEsol, and then, with r²SCAN+rVV10, the best at each charge that the defect held. A relaxation stops, often at its first step in the second functional, once it is predicted to gain under 4 meV more in the first or 8 meV in the second, and that gain is counted. One that runs out of steps may have up to 50 meV left. The size correction (after Kumagai and Oba) uses a static permittivity of 20 to 104 by axis, from our DFT code's perturbation theory with r²SCAN. That functional gives this crystal a direct gap of only 0.52 eV, so the permittivity is a rough one, from a coarse k-mesh that avoids the points of high symmetry. Of two sites it is on the one that is lowest at a charge of −3, by 0.08 eV in PBEsol. Its other charges were started only there, and on another site its levels may differ.", "The remaining notes are on the crystal's structure and ground state.", "Without spin–orbit coupling, the gap in r²SCAN+rVV10 of a compound of Pb, Bi or Po can be far wider than the real one, as it is in PbTe and Bi₂Te₃.", "With spin–orbit coupling a gap in r²SCAN+rVV10 is usually too narrow, so it needn't be nearer the real one than the gap without."], "caution": "Some of these results are doubtful; see the notes after them.", "structure": {"cell": {"a": 15.743, "b": 4.322, "c": 10.221, "beta": 94.42}, "sites": [["Bi", "4i", 0.0225, 0, 0.2891], ["Bi", "4i", 0.2319, 0, 0.6937], ["Te", "4i", 0.1737, 0, 0.1364], ["Te", "4i", 0.3641, 0, 0.5049], ["Te", "4i", 0.4288, 0, 0.1387]], "relaxed_in": "r²SCAN+rVV10", "starting_structure": "a calculated one from the Materials Cloud three-dimensional crystals database, as copied in the data set Massive Atomic Diversity"}, "values": {"host_band_gap_eV": 0.54, "stable_charges": [1, -1, -3], "further_charges_may_be_stable": true, "transition_levels": [{"charges": "+1/-1", "above_valence_band_eV": 0.49, "below_conduction_band_eV": 0.05}, {"charges": "-1/-3", "above_valence_band_eV": 0.49, "below_conduction_band_eV": 0.04}]}, "ground_state": {"method": "r²SCAN+rVV10", "program": "our DFT code", "energy_above_hull_meV_per_atom": 66, "magnetic_order": "none"}, "notes_on_the_results": {"notes": ["VASP then ran HSE06 on five of the defect's structures and on the perfect cell, with the atoms held. Those are the states that were stable in r²SCAN or might become so, and the hybrid hasn't tested any other charge. The valence-band top is the perfect cell's highest level, moved by r²SCAN's step from its k-point to the true top, and the gap of 0.5 eV is HSE06's by our DFT code. Spin–orbit coupling is left out, and may narrow that gap by up to about 1 eV.", "A hybrid can put a charge's structures and spins in another order than r²SCAN+rVV10 does, and tends to favour bonds between anions. So any other one that r²SCAN+rVV10 had relaxed was to be repeated too, if by r²SCAN+rVV10's differences of energy it would come within 0.2 eV of being stable in HSE06, or within 0.8 eV where it has more such bonds than r²SCAN+rVV10's choice. That added two runs, at a charge of −1, but none of them changes the stable states.", "As the Fermi level rises through the gap, the defect's charge goes from +1 to −1, then −3. (+1/−1) lies 0.49 eV above the valence-band top and 0.05 eV below the conduction-band bottom. It takes more than one electron at once, but there the charge 0 lies 0.05 eV higher by a hydrogen-like estimate, so near that a negative U isn't shown. (−1/−3) lies 0.49 eV above the valence-band top and 0.04 eV below the conduction-band bottom. It takes more than one electron at once (negative U), and there the charge −2 lies 0.33 eV higher.", "Counting from the valence-band top, the study from r²SCAN+rVV10's energies, in the same gap, has (+1/−1) at 0.39 eV; (−1/−3) at 0.44 eV.", "At a charge of −3, its 5 nearest Te (at first 2.95 to 3.42 Å away) move by up to 0.2 Å outwards and 0.5 Å inwards. At a charge of −1, its 5 nearest Te (at first 2.95 to 3.42 Å away) move by up to 0.1 Å outwards and 0.8 Å inwards, and two Te have formed a bond of 2.76 Å. At a charge of +1, its 5 nearest Te (at first 2.95 to 3.42 Å away) move by up to 0.2 Å outwards and 0.9 Å inwards, and 4 atoms have between them formed 2 Te–Te bonds of 2.74 Å.", "At a charge of −1 at least one starting structure didn't settle, or rearranged the whole cell, and is left out. At a charge of −1 or above, the vacancy's holes can bond the anions around it in many ways. So further starting structures brought those anions together, or moved one towards the empty site. The most promising new structures, if any, were also relaxed in r²SCAN+rVV10, and count where it finds them clearly lower. A still lower one isn't ruled out. That near the conduction-band bottom, and at so high a charge, (−1/−3) may not lie in the gap at all, given the error of the correction for the cell's size.", "The remaining notes are on the crystal's structure and ground state.", "The crystal lies 66 meV per atom above another structure of this formula, a measured one (COD 9012064) in space group R-3m."]}, "run_times": {"this_property": ["Our DFT code, r²SCAN single point, 2 runs (10 atoms): 9 s (36 k-points) and 16 s (120 k-points) on 4 vCPUs (AMD EPYC).", "Our DFT code, r²SCAN single point with band energies, 3 runs (10 atoms, 81 k-points): from 9 s (bands at 47 k-points) to 14 s (bands at 132 k-points) on 16 vCPUs, summing to 35 s.", "Our DFT code, r²SCAN single point with band energies, 2 runs (10 atoms): 14 s (60 k-points, bands at 4 k-points) and 16 s (81 k-points, bands at 20 k-points) on 4 vCPUs (AMD EPYC).", "Our DFT code, HSE06 single point with band energies (10 atoms, 60 k-points, bands at 8 k-points): 5.0 min on 16 vCPUs (Intel Xeon).", "Our DFT code, r²SCAN DFPT permittivity and Born charges with their ground state (10 atoms, 30 k-points): 2.4 min on 16 vCPUs (AMD EPYC).", "Our DFT code, r²SCAN DFPT Γ-point phonons with their ground state (10 atoms, 30 k-points): 7.5 min on 16 vCPUs (AMD EPYC).", "pydefect, finite-size charge corrections, 41 runs: 2 to 4 s each on 4 vCPUs, summing to 1.8 min.", "Its runs, timed or not, include those on the perfect crystal, and the semilocal search for the defect's structures."]}}